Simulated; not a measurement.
{"formula": "MgTiIr2", "space_group": "Fm-3m", "property": "orbital make-up of the electronic states", "method": {"name": "r²SCAN, with Löwdin's projections of the states", "program": "our DFT code", "known_error": "In our tests on 61 crystals, our DFT code and VASP agreed within 0.05 eV on a centre and 1 point on a share nine times in ten, but another choice of orbitals often changes a share by 10 to 60% of itself, and typically moves a centre by 0.1 eV, or by 0.3 for an early metal's d and 0.7 for a metal's p."}, "notes": ["Our DFT code projects the states on free atoms' orbitals, made orthogonal by Löwdin's method, and our own script averages over energy, so counts and shares are approximate.", "A shell's centre is the mean energy of the middle 80% of its filled states, over all its element's atoms, and its marks are the means around their 10% and 90% points. Its count includes its share of the bonds, so a formally empty shell has one too.", "Energies are from the valence-band top, and states are counted down to −12 eV, or −17 for Ti 3d. A shell may have gaps between its marks, so its centre is a mean and needn't be a level. Weight in a distant band can pull a mark far out, and the centre too.", "The shares of the highest filled and the lowest empty state are means over any states that are degenerate with them. Those within 0.3 eV can differ, since a flatter band nearby can outweigh that state.", "The rest of the states lies in shells that aren't named, such as most elements' outer s, or in no orbital, as between the atoms. Most metals' empty p shells aren't projected on, so their neighbours' counts and shares take in part of that weight.", "These states are calculated without spin–orbit coupling, which would split Ir 5d, and could mix or swap the make-up of the band edges.", "The remaining notes are on the crystal's structure and ground state.", "In an intermetallic compound, boride, carbide or silicide of a transition metal, the gap in r²SCAN can be too wide as well as too narrow.", "With spin–orbit coupling a gap in r²SCAN is usually too narrow, so it needn't be nearer the real one than the gap without."], "values": {"filled_shells": {"Ti 3d": {"electrons_per_atom": 2.8, "centre_eV": -3.15, "lower_mark_eV": -5.4, "upper_mark_eV": -0.9}, "Ir 5d": {"electrons_per_atom": 8.2, "centre_eV": -3.41, "lower_mark_eV": -5.2, "upper_mark_eV": -1.8}}, "shares_within_0.3_eV_of_the_valence_band_top_percent": {"Ti 3d": 34, "Ir 5d": 27, "the rest": 39}, "shares_within_0.3_eV_of_the_conduction_band_bottom_percent": {"Ir 5d": 78, "Ti 3d": 16, "the rest": 6}, "shares_of_the_highest_filled_state_percent": {"Ti 3d": 52, "Ir 5d": 36, "the rest": 12}, "shares_of_the_lowest_empty_state_percent": {"Ir 5d": 100}}, "structure": {"cell": {"a": 6.153}, "sites": [["Mg", "4a", 0, 0, 0], ["Ti", "4b", 0.5, 0.5, 0.5], ["Ir", "8c", 0.25, 0.25, 0.25]], "relaxed_in": "r²SCAN", "starting_structure": "a calculated one from the Open Quantum Materials Database"}, "ground_state": {"method": "r²SCAN", "program": "our DFT code", "energy_above_hull_meV_per_atom": 0, "magnetic_order": "none"}, "run_times": {"this_property": ["Our DFT code, r²SCAN single point with density of states (4 atoms, 8×8×8 k-mesh, 16×16×16 k-mesh for the density of states): 7 s on 4 vCPUs (AMD EPYC)."]}}